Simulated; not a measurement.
{"formula": "Cs2RbCa2Cl7", "space_group": "I4/mmm", "property": "refractive index and optical absorption", "method": {"name": "r²SCAN+rVV10 by independent particles, moved to HSE06's gap, without excitons, local fields, phonons or spin–orbit coupling", "program": "dft", "known_error": "In our tests on 54 crystals with direct gaps over 1.2 eV, it missed the refractive index measured below the gap by 3% on average, while Abbe numbers were about a quarter too high, and absorption near the edge was often only half the measured."}, "notes": ["The onsets rest on HSE06's gap, which is too narrow in such halides, and leave out excitons, which lower a real edge and so take back part of that error. In our tests on five, that gap lay from 1.5 eV under the measured edge of absorption to 0.3 above it.", "The remaining notes are on the crystal's structure and ground state.", "The gap of a halide in r²SCAN+rVV10 is typically 25 to 35% too narrow, by our tests."], "values": {"refractive_index_at_long_wavelengths": 1.62, "electronic_permittivity": 2.63, "refractive_index_at_589_nm": 1.64, "birefringence_at_long_wavelengths": 0.005, "birefringence_at_589_nm": 0.005, "abbe_number": 47, "onset_of_direct_absorption_at_1_per_μm_eV": 6.69, "onset_above_band_gap_eV": 0.2, "onset_of_direct_absorption_at_10_per_μm_eV": 7.32, "direct_absorption_at_589_nm_per_μm": 0, "efficiency_of_an_ideal_solar_cell_0.5_μm_thick_by_direct_absorption_percent": 0.0}, "structure": {"cell": {"a": 5.331, "c": 27.637}, "sites": [["Cs", "4e", 0, 0, 0.1821], ["Rb", "2a", 0, 0, 0], ["Ca", "4e", 0, 0, 0.4027], ["Cl", "2b", 0, 0, 0.5], ["Cl", "4e", 0, 0, 0.3054], ["Cl", "8g", 0, 0.5, 0.0928]], "relaxed_in": "r²SCAN+rVV10", "starting_structure": "a calculated one from the Alexandria database"}, "ground_state": {"method": "r²SCAN+rVV10", "program": "dft", "energy_above_hull_meV_per_atom": 19, "magnetic_order": "none"}, "notes_on_the_results": {"notes": ["Every transition is moved up by 0.75 eV, which makes the least direct gap 6.67 eV, as in HSE06. The band gap in HSE06 is 6.49 eV, and without phonons nothing is absorbed between the two.", "The transition across r²SCAN+rVV10's least direct gap, at Γ, is allowed: its Kane energy 2|p|²/m is 5.82 eV, as a mean over polarisations (5.9 across c and 5.8 along c). That is summed over the 3 transitions within about 0.03 eV of the lowest.", "The polarisations' onsets lie close together: their spread, from where one reaches 1 per μm to where all do, is 0.01 eV.", "Up to 14 eV, the mean ε₂, smoothed by 0.1 eV, has peaks of 3.1 at 7.9 eV, 3.6 at 9.3 eV, 3.5 at 10.4 eV and 2.8 at 13.6 eV."]}, "run_times": {"this_property": ["HSE06 single point with band energies (12 atoms, 25 k-points, bands at 5 k-points): 22 s on 16 vCPUs (Intel Xeon).", "r²SCAN+rVV10 single point with independent-particle optics (12 atoms, 49 k-points, 132 bands, k·p interpolation between the k-points): 73 s on 4 vCPUs (Intel Xeon).", "r²SCAN+rVV10 single point with independent-particle optics (12 atoms, 49 k-points, 1 k-point for the optics, 52 empty bands): 33 s on 4 vCPUs (Intel Xeon).", "Together these used 13 vCPU-minutes."]}}